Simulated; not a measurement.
{"formula": "NiPt3Si4", "space_group": "P2_1/m", "property": "surface energy and work function", "of": {"face": "(0 0 1)", "termination": "Si, with Pt at 0.68 Å, Pt at 1.38 Å, Si at 2.07 Å, Si at 3.05 Å and Ni at 3.63 Å beneath it as cut"}, "method": {"name": "r²SCAN on a slab", "program": "dft", "known_error": "In our r²SCAN tests, work functions were 0.2 eV too low on average and up to 0.7 (37 faces of 16 crystals), and five elements' mean surface energies within 21% of measurement; compounds' are untested."}, "notes": ["The surface stress is rough: in our test on one face of a metal, it went from 0.8 to 1.9 N/m with the mesh and the thickness.", "The cut breaks 20.6 Pt–Si (2.41 to 2.57 Å) and 10.3 Pt–Pt (2.94 Å) bonds per nm², for the two new faces together.", "The slab is bare and stoichiometric. A learned potential (PET-OMat) chose its cut and starting positions, from which r²SCAN relaxed it. A reconstruction may have been missed, and no other thickness was tried.", "The values leave out spin–orbit coupling."], "values": {"surface_energy_J_per_m2": 1.38, "work_function_eV": 4.95, "tensile_surface_stress_averaged_over_directions_N_per_m": 2.6, "outer_atoms_move_out_from_slab_middle_A": {"Si": -0.06}}, "structure": {"cell": {"a": 5.475, "b": 3.542, "c": 11.809, "beta": 90.08}, "sites": [["Ni", "2e", 0.002, 0.25, 0.3491], ["Pt", "2e", 0.5013, 0.25, 0.9006], ["Pt", "2e", 0.503, 0.25, 0.4035], ["Pt", "2e", 0.9995, 0.25, 0.841], ["Si", "2e", 0.306, 0.25, 0.7001], ["Si", "2e", 0.3152, 0.25, 0.217], ["Si", "2e", 0.82, 0.25, 0.0419], ["Si", "2e", 0.8422, 0.25, 0.5395]], "relaxed_in": "r²SCAN", "starting_structure": "an ordered model of a disordered alloy, made by putting other elements into a structure from the Materials Project or the Crystallography Open Database and relaxing it with the learned potential PET-OMat", "slab": {"atoms": 32, "thickness_A": 11.8, "surface_cell": {"a": 5.48, "b": 7.08, "gamma": 90.0}}}, "ground_state": {"method": "r²SCAN", "program": "dft", "energy_above_hull_meV_per_atom": 5, "magnetic_order": "none"}, "notes_on_the_results": {"notes": ["Relaxing doubles the face's cell."]}, "run_times": {"this_property": ["The learned potential PET-OMat, first guess at the structure, which DFT may not use (16 atoms): 14 s on 4 vCPUs (AMD EPYC).", "The learned potential PET-OMat, screening and relaxations of candidate slabs, 4 runs (at most 112 atoms): from 43 s (1 face) to 3.5 min (15 faces) on 16 vCPUs, summing to 6.2 min.", "r²SCAN relaxation in a fixed cell, 5 runs (cell with vacuum): from 42 s (48 atoms, 33 k-points, 6 steps) to 2.9 min (64 atoms, 24 k-points, 6 steps) on 16 vCPUs (AMD EPYC), summing to 7.9 min.", "r²SCAN single point, 9 runs: from 22 s (16 atoms, 1,120 k-points) to 2.0 min (64 atoms, 40 k-points, cell with vacuum) on 16 vCPUs (AMD EPYC), summing to 9.1 min.", "Together these used 6.2 vCPU-hours.", "These runs were for 5 cuts of its faces together."]}}